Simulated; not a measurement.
{"formula": "Hf3NbO", "space_group": "Pm-3m", "property": "vacancy", "of": {"defect": "Nb vacancy", "ends_as": "Hf on Nb's site beside a vacancy of Hf", "charge": 0}, "method": {"name": "r²SCAN supercell, relaxed in a fixed cell", "program": "dft", "known_error": "In 25 pure metals the vacancy's energy was 0.3 eV from the measured one on average and up to 1.1 eV off; no alloy or metallic compound was checked, and of magnetic compounds only two oxides, whose O vacancies were 0.3 and 0.9 eV too high."}, "notes": ["It is in a supercell of 50 atoms that repeats every 9.9 Å.", "The values leave out spin–orbit coupling."], "caution": "Some of these results are doubtful; see the notes after them.", "structure": {"cell": {"a": 4.442}, "sites": [["Hf", "3c", 0, 0.5, 0.5], ["Nb", "1a", 0, 0, 0], ["O", "1b", 0.5, 0.5, 0.5]], "relaxed_in": "r²SCAN", "starting_structure": "a calculated one from the Alexandria database"}, "values": {"formation_energy_with_its_atom_put_in_its_element_eV": 1.93, "the_same_with_no_atom_moved_eV": 3.17, "element_as": "bcc Nb (space group Im-3m)", "change_of_net_moment_muB": 0.0}, "ground_state": {"method": "r²SCAN", "program": "dft", "energy_above_hull_meV_per_atom": 87, "magnetic_order": "none"}, "notes_on_the_results": {"notes": ["Relaxing moves the nearest atoms: 12 Hf by between 3.07 Å inwards and 0.07 Å outwards. One Hf atom moves into the empty site and leaves its own, so the defect is an antisite beside a vacancy of Hf. The distances that shorten by 0.4 Å or more, to under 3.6 Å, are 1 Hf–Hf from 6.28 to 3.04 Å, 4 Hf–Hf from 5.44 to 3.13 Å and 2 Hf–Hf from 4.44 to 3.17 Å.", "A learned potential (PET-OMat) gave DFT its first guess. It also pushed the atoms around this vacancy to look for other minima, and the lowest that it reached in that way led DFT to the same energy as another starting structure. The potential also relaxed nearby atoms of other elements into the empty site. Only its lowest result was a further starting structure for DFT, with one Hf moved in from 3.1 Å away. That led to the lowest form. No run began with a new bond between the anions around the site that the Hf left, which might lower the form with the moved Hf. A form with the site still empty could persist behind a barrier, which wasn't calculated. Such a search can miss a still lower form. Also relaxed: the same site from its first guess, 1.03 eV higher (its largest move is Hf's 0.16 Å).", "The crystal lies above a mixture that has elemental Nb, so Nb's chemical potential in it may be above the element's, which would raise the energy by as much."]}, "run_times": {"this_property": ["The learned potential PET-OMat, relaxations of a supercell with a vacancy (49 atoms, 1 defect position): 57 s on 16 vCPUs (AMD EPYC).", "r²SCAN relaxation in a fixed cell, 2 runs (49 atoms, 3×3×3 k-mesh): 1.8 min (7 steps) and 3.0 min (8 steps) on 16 vCPUs (Intel Xeon).", "r²SCAN single point, 6 runs (49 atoms): from 38 s (3×3×3 k-mesh) to 7.4 min (180 k-points) on 16 vCPUs (Intel Xeon), summing to 20 min.", "r²SCAN single point, 2 runs (5 atoms): 18 s (270 k-points) and 42 s (1,800 k-points) on 4 vCPUs (Intel Xeon 6975P-C).", "r²SCAN relaxation in a fixed cell, 2 runs (3×3×3 k-mesh, 4 steps): 1.8 min (50 atoms) and 4.0 min (49 atoms) on 16 vCPUs (Intel Xeon).", "r²SCAN single point, 4 runs: from 7.3 min (49 atoms, 3×3×3 k-mesh, spin-polarised) to 22 min (50 atoms, 180 k-points) on 16 vCPUs (Intel Xeon), summing to 56 min.", "Together these used 23 vCPU-hours.", "Its runs, timed or not, include those on the perfect crystal, but not any shared ones behind its element's energy.", "Besides those, the learned potential PET-OMat, relaxations with an atom of another element moved into the empty site: 4 min on 16 vCPUs (AMD EPYC), for 64 vacancies at once."]}}